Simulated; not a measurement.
{"formula": "TlMgInCl6", "space_group": "P-31c", "property": "relaxed structure and formation energy", "method": {"name": "r²SCAN+rVV10", "program": "our DFT code"}, "notes": ["A learned potential took the relaxation's first steps, and DFT finished it. No distortion of lower symmetry was looked for, except any that an order of spins or orbitals brings, so the crystal may be unstable against one.", "The values with spin–orbit coupling rest on a further run, with no atom moved. All the others leave it out. In our tests on six compounds, our DFT code and VASP differed by 0.01 eV per atom on average in the coupling's effect on the formation energy.", "The hull is built from a list of measured and predicted phases of these elements, in the same method. Most of those were relaxed by a learned potential and then loosely by DFT, which in a few left the potential's cell as it was.", "Without spin–orbit coupling, which lowers free atoms of Tl, Pb, Bi and Po, the cohesive energy is too high.", "The formation energy is relative to hcp Tl, hcp Mg, fcc In and Cl₂ molecules.", "Our list of phases has no other structure of this formula, so none was compared.", "Without spin–orbit coupling, the gap in r²SCAN+rVV10 of a halide of Tl or Pb is typically about 10% too narrow."], "values": {"formation_energy_eV_per_atom": -1.662, "energy_above_hull_meV_per_atom": 16, "cohesive_energy_eV_per_atom": 3.29, "band_gap_eV": 3.64, "gap_is_direct": false, "least_direct_gap_eV": 3.79, "density_g_per_cm3": 3.62, "volume_Å3_per_atom": 28.37, "magnetic_order": "none", "formation_energy_with_spin_orbit_eV_per_atom": -1.641, "band_gap_with_spin_orbit_eV": 3.59, "least_direct_gap_with_spin_orbit_eV": 3.74, "dimensions_of_bonding": 3, "is_polar": false, "nearest_neighbours_Å": {"Mg–Cl": 2.5, "In–Cl": 2.53, "Tl–Cl": 3.16}, "neighbours": {"Tl": "6 Cl at 3.16 Å [TlCl₆ octahedron, angles 83 to 97°]", "Mg": "6 Cl at 2.50 Å [MgCl₆ octahedron, angles 84 to 97°]", "In": "6 Cl at 2.53 Å [InCl₆ octahedron, angles 83 to 97°]", "Cl": "1 Mg at 2.50 Å, 1 In at 2.53 Å and 1 Tl at 3.16 Å"}, "shortest_distances_of_other_pairs_Å": {"Mg–In": 3.76}, "lowest_mixture_of_other_formulas": [{"formula": "Tl3InCl6", "space_group": "P4_2/m", "share_of_atoms": 0.37, "formation_energy_eV_per_atom": -1.358, "structure_is_by_analogy": true}, {"formula": "MgCl2", "space_group": "R-3m", "share_of_atoms": 0.333, "formation_energy_eV_per_atom": -2.229, "structure_is_from": "the Materials Project"}, {"formula": "InCl3", "space_group": "C2/m", "share_of_atoms": 0.296, "formation_energy_eV_per_atom": -1.461, "structure_is_by_analogy": true}], "energy_above_that_mixture_meV_per_atom": 16}, "structure": {"cell": {"a": 6.519, "c": 13.872}, "sites": [["Tl", "2b", 0, 0, 0], ["Mg", "2c", "1/3", "2/3", 0.25], ["In", "2d", "2/3", "1/3", 0.25], ["Cl", "12i", 0.0028, 0.3725, 0.146]], "relaxed_in": "r²SCAN+rVV10", "before_relaxation": {"source": "a calculated one from the Alexandria database", "space_group": "P-31c", "cell": {"a": 6.633, "c": 14.275}, "sites": [["Tl", "2b", 0, 0, 0], ["Mg", "2c", "1/3", "2/3", 0.25], ["In", "2d", "2/3", "1/3", 0.25], ["Cl", "12i", 0.003, 0.3743, 0.1484]]}}, "notes_on_the_results": {"notes": ["Through its 6 Cl, Tl shares corners with 6 Mg and 6 In. Through its 6 Cl, Mg shares edges with 3 In, and corners with 6 Tl. Through its 6 Cl, In shares edges with 3 Mg, and corners with 6 Tl.", "No moments survive from a start with parallel spins.", "The band gap is indirect, from a point near k = (0.33, 0.33, 0.33) to Γ. The least direct gap lies at Γ. Here k is in the reciprocal axes of the conventional cell."], "on_the_method": {"known_error": "On compounds with a large volume per atom in our tests, it missed measured formation enthalpies by 0.06 eV per atom and volumes by 1.7% on average. Its competing phases and elements may have used any of our builds. Put on one zero, their energies agreed within 0.13 meV per atom in nine of ten, but about one magnetic run in fifty ended in another state."}}, "run_times": {"relaxation_and_ground_state": ["The learned potential PET-MAD, first guess at the structure, which DFT may not use (18 atoms): 16 s on 4 vCPUs (Intel Xeon).", "Our DFT code, r²SCAN+rVV10 single point, 2 runs (18 atoms): 11 s (12 k-points) and 27 s (32 k-points, spin-polarised) on 4 vCPUs (Intel Xeon).", "Our DFT code, r²SCAN+rVV10 relaxation, 2 runs (18 atoms): 14 s (108 k-points, 2 steps) and 19 s (32 k-points, 7 steps) on 16 vCPUs.", "Our DFT code, r²SCAN+rVV10 single point with band energies, 2 runs (18 atoms, 32 k-points): 10 s (bands at 39 k-points) and 18 s (bands at 26 k-points) on 16 vCPUs (Intel Xeon).", "Our DFT code, r²SCAN+rVV10+SOC single point with band energies (18 atoms, 12 k-points, bands at 10 k-points): 16 s on 16 vCPUs (Intel Xeon).", "Together these used 24 vCPU-minutes."]}}